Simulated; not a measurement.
{"formula": "MgMnSc4S8", "space_group": "R3m", "property": "Bader charges", "method": {"name": "r²SCAN, with Bader's analysis of the density", "program": "our DFT code", "known_error": "In our tests on over 100 crystals, our DFT code's and VASP's mean charges of an element differed by 0.01 e in the median, and by about 0.3 e at most, in perchlorates, where our DFT code's match a calculation with all the electrons."}, "notes": ["Sites are numbered by element in the order of the structure's list, and are given only where an element's atoms differ by 0.05 e or more.", "A Bader charge is not an oxidation state: in a salt it's usually smaller, and in an alloy it also counts how the atoms share the space.", "Our own script averages the atoms' charges, and gives any maximum of the density on a bond between two like atoms of a non-metal or metalloid to those atoms.", "The remaining notes are on the crystal's structure and ground state.", "r²SCAN can choose the wrong magnetic order, or give one to a crystal that really has none."], "caution": "The crystal's structure or ground state is in some doubt; see the notes after the results.", "values": {"mean_charges_e": {"Mg": 1.68, "Mn": 1.31, "Sc": 1.89, "S": -1.32}, "charges_of_unlike_sites_e": {"S1": -1.36, "S2": -1.3, "S3": -1.28, "S4": -1.36}, "mean_basin_volumes_Å3": {"Mg": 6.5, "Mn": 11.5, "Sc": 10.6, "S": 30.4}}, "structure": {"cell": {"a": 7.564, "c": 18.379}, "sites": [["Mg", "3a", 0, 0, 0], ["Mn", "3a", 0, 0, 0.3745], ["Sc", "3a", 0, 0, 0.7572], ["Sc", "9b", 0.1634, 0.8366, 0.2125], ["S", "3a", 0, 0, 0.1345], ["S", "3a", 0, 0, 0.6219], ["S", "9b", 0.1552, 0.8448, 0.4637], ["S", "9b", 0.1767, 0.8233, 0.9579]], "relaxed_in": "r²SCAN", "starting_structure": "a calculated one from the Alexandria database"}, "ground_state": {"method": "r²SCAN", "program": "our DFT code", "energy_above_hull_meV_per_atom": 72, "magnetic_order": "antiferromagnetic"}, "notes_on_the_results": {"notes": ["The remaining notes are on the crystal's structure and ground state.", "Without a U, the gap in r²SCAN of a compound with moments on an open d shell can be several times too narrow."]}, "run_times": {"this_property": ["Our DFT code, r²SCAN single point with Bader charges (28 atoms, 64 k-points, spin-polarised): 32 s on 16 vCPUs (AMD EPYC)."]}}